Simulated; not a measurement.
{"formula": "Sr2CaSnSe4", "space_group": "P2/m", "property": "lattice thermal conductivity", "of": {"temperature_K": 600}, "method": {"name": "the phonons' Boltzmann equation with three-phonon, four-phonon and isotope scattering, and wave-like tunnelling between branches, on forces from r²SCAN+rVV10", "program": "The DFT code, phono3py 4.13 and FourPhonon 1.3, with our own scripts for the force constants", "known_error": "In our test of r²SCAN near 300 K on 7 crystals with such strongly damped phonons, it was typically a factor of 1.4 from the measured value, and mostly too low."}, "notes": ["Sr and Ca are ordered here on sites with like surroundings, over which a real sample may mix them at random. The conductivity is the ordered model's. Scattering by disorder is left out, so the disordered alloy's may be several times lower, above all where it mixes unlike masses.", "The conductivity is a mean over directions, for the perfect lattice as it is at 0 K, whether or not that survives to this temperature.", "The force constants were fitted to the forces in 178 randomly displaced supercells, with Born charges found by perturbation theory with r²SCAN.", "The strongest bonds set the cubic forces' share, which says little of a loosely held atom.", "The carriers' medians are weighted by the heat that each mode carries, and that of the free path needn't be the product of the other two. These medians follow whichever modes still carry the heat, so more scattering can raise them.", "Branches are counted from the lowest at each wavevector.", "The phonons' mesh has 1,377 wavevectors, and a listed mode's share of the heat is that of all its equivalent wavevectors together. The modes nearest Γ also stand for the longer waves that the mesh misses, so their shares, and those of the lowest frequencies, depend on the mesh. The four-phonon rates are sampled at random, so the lifetime and share of a mode that is scattered mostly that way can be far off.", "Tunnelling between branches is in the conductivity, and is left out of the shares of the heat and of the medians.", "An element's sites are numbered in the order in which the structure lists them.", "Wavevectors q are in the reciprocal axes of the conventional cell.", "The values leave out spin–orbit coupling.", "The remaining notes are on the crystal's structure and ground state.", "The gap in r²SCAN+rVV10 is typically 20 to 30% too narrow, by our tests."], "caution": "Some of these results are doubtful; see the notes after them.", "values": {"conductivity_W_per_m_K": 1.2, "conductivity_by_axis_W_per_m_K": {"a": 1.2, "b": 1.4, "c": 1.2}, "isotopically_pure_conductivity_W_per_m_K": 1.2, "conductivity_in_100_nm_grains_W_per_m_K": 1.1, "conductivity_by_axis_within_one_100_nm_grain_W_per_m_K": {"a": 1.0, "b": 1.2, "c": 1.0}, "frequency_below_which_heat_is_carried_in_100_nm_grains_cm-1": {"50%": 56, "90%": 128}, "percent_of_heat_by_the_lowest_three_branches_in_100_nm_grains": 56, "lattice_thermal_diffusivity_mm2_per_s": 0.86, "isochoric_heat_capacity_MJ_per_m3_K": 1.44, "heat_carriers": {"median_free_path_nm": 6.8, "median_speed_km_per_s": 2.0, "median_lifetime_ps": 3.2, "percent_of_heat_capacity_that_carries_half_the_heat": 1.6}, "frequency_below_which_heat_is_carried_cm-1": {"50%": 45, "90%": 124}, "percent_of_heat_by_frequency_cm-1": {"0 to 20": 19, "20 to 40": 26, "40 to 60": 15, "60 to 80": 11, "80 to 100": 8, "100 to 120": 9, "120 to 140": 7, "140 to 160": 2, "over 160": 3}, "percent_of_heat_by_branch": {"1": 32, "2": 18, "3": 12, "4": 3, "5": 3, "6": 4, "7 to 24": 27}, "modes_that_carry_the_most_heat": [{"branch": 1, "at": "q = (0, 1/17, 0)", "equivalent_wavevectors": 2, "frequency_cm-1": 9, "speed_km_per_s": 2.1, "lifetime_ps": 160, "percent_of_heat": 3.4}, {"branch": 2, "at": "q = (1/9, 0, −1/9)", "equivalent_wavevectors": 2, "frequency_cm-1": 13, "speed_km_per_s": 2.0, "lifetime_ps": 100, "percent_of_heat": 2.5}, {"branch": 1, "at": "q = (1/9, 1/17, 0)", "equivalent_wavevectors": 4, "frequency_cm-1": 14, "speed_km_per_s": 2.1, "lifetime_ps": 59, "percent_of_heat": 2.3}, {"branch": 1, "at": "q = (0, 1/17, 1/9)", "equivalent_wavevectors": 4, "frequency_cm-1": 14, "speed_km_per_s": 2.0, "lifetime_ps": 51, "percent_of_heat": 1.9}, {"branch": 1, "at": "q = (1/9, 0, −1/9)", "equivalent_wavevectors": 2, "frequency_cm-1": 12, "speed_km_per_s": 2.0, "lifetime_ps": 85, "percent_of_heat": 1.9}, {"branch": 3, "at": "q = (0, 0, 1/9)", "equivalent_wavevectors": 2, "frequency_cm-1": 21, "speed_km_per_s": 4.0, "lifetime_ps": 18, "percent_of_heat": 1.6}, {"branch": 3, "at": "q = (1/9, 0, 0)", "equivalent_wavevectors": 2, "frequency_cm-1": 21, "speed_km_per_s": 4.0, "lifetime_ps": 17, "percent_of_heat": 1.6}, {"branch": 1, "at": "q = (1/9, 1/17, 1/9)", "equivalent_wavevectors": 4, "frequency_cm-1": 20, "speed_km_per_s": 2.0, "lifetime_ps": 35, "percent_of_heat": 1.0}], "heat_capacity_weighted_anharmonic_linewidth_percent_of_frequency": 7.3, "that_linewidth_without_four_phonon_scattering_percent": 4.5, "cubic_forces_at_classical_thermal_displacements_percent_of_harmonic": 28, "four_phonon_percent_of_heat_carrying_phonons_scattering": 25, "tunnelling_percent_of_conductivity": 27}, "structure": {"cell": {"a": 7.47, "b": 4.32, "c": 7.512, "beta": 109.41}, "sites": [["Sr", "1a", 0, 0, 0], ["Sr", "1f", 0, 0.5, 0.5], ["Ca", "1e", 0.5, 0.5, 0], ["Sn", "1g", 0.5, 0, 0.5], ["Se", "2m", 0.2611, 0, 0.7567], ["Se", "2n", 0.2586, 0.5, 0.2489]], "relaxed_in": "r²SCAN+rVV10", "starting_structure": "a calculated one from the Alexandria database"}, "ground_state": {"method": "r²SCAN+rVV10", "program": "dft", "energy_above_hull_meV_per_atom": 43, "magnetic_order": "none"}, "notes_on_the_results": {"notes": ["The conductivity would be 32% higher without four-phonon scattering, and unchanged in the relaxation-time approximation.", "Our own correction for the longest sound waves, which phono3py's mesh samples poorly, gives 7% of the conductivity.", "The grains' walls are taken to scatter every phonon. The conductivity in grains includes 0.33 W/(m K) of tunnelling, which was calculated again with the walls' scattering added to the modes' widths. The values by axis within one grain include tunnelling.", "Tunnelling isn't calculated again for the mean values without four-phonon scattering and with one isotope of each element, but is held at 0.33 W/(m K).", "By the fitted force constants, the lowest optical mode at Γ is 49 cm⁻¹, moving the atoms mostly along b, with 80% of its kinetic energy on Sn and 11% on Se; and the lowest mode of the waves that double the cell, at q = (0, 1/2, 0), is 32 cm⁻¹, with 67% of its kinetic energy on Sn and 23% on Se (22% on Se2). Under 40 cm⁻¹ the fit can be off by tens of cm⁻¹, and can hide a weak instability. A mode can be low because its atoms are heavy, so these shares needn't show which atom is held most loosely.", "At 600 K its phonons are strongly damped. Heat then also shifts their frequencies, which is left out, and can change the value by a third or more.", "A separate calculation of its harmonic spectrum, by frozen waves, found no imaginary mode at its own wavevectors."]}, "run_times": {"this_property": ["Drawing of randomly displaced supercells: 1 s on 4 vCPUs (AMD EPYC).", "r²SCAN+rVV10 single point, 156 runs: from 7 s (32 atoms, 2×2×2 k-mesh) to 19 s (32 atoms, 16 k-points) on 16 vCPUs, summing to 30 min.", "r²SCAN+rVV10 single point, 26 runs (24 atoms): from 13 s to 18 s (both of those: 2×2×2 k-mesh) on 4 vCPUs (AMD EPYC), summing to 7.0 min.", "r²SCAN DFPT permittivity and Born charges with their ground state (8 atoms, 80 k-points, further k-points of its own for the field's response): 47 s on 16 vCPUs (AMD EPYC).", "phono3py and FourPhonon, phonon Boltzmann transport with three-phonon scattering and randomly sampled four-phonon processes, after a fit of force constants to given forces (8 atoms, 1,377 three-phonon q-points): 8.2 min on 16 vCPUs (AMD EPYC).", "Together these used 11 vCPU-hours."]}}